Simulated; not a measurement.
{"formula": "Hf4Cu2In5", "space_group": "P2/m", "property": "plasma frequency and Fermi velocity", "method": {"name": "r²SCAN", "program": "The DFT code and BoltzTraP2 26.3.1", "known_error": "In our tests on 28 metals, its plasma frequencies missed the measured ones by 13% in the median and were mostly too high, most of all in the magnets Fe and FeSn, at 1.7 and 2.6 times the measured."}, "notes": ["BoltzTraP2 interpolated the bands from 1900 irreducible k-points. The sums over the Fermi surface are at 300 K, without spin–orbit coupling. The plasma frequency is Drude's, unscreened. All electrons are taken to have one mean free path λ, which isn't calculated. Correlations that make electrons heavier are left out.", "These are the figures of the magnetic order that is given, and can change much with that order."], "caution": "The crystal's structure or ground state is in some doubt; see the notes after the results.", "structure": {"cell": {"a": 7.48, "b": 3.211, "c": 9.216, "beta": 94.11}, "sites": [["Hf", "2m", 0.2806, 0, 0.5616], ["Hf", "2m", 0.3154, 0, 0.1436], ["Cu", "2n", 0.4304, 0.5, 0.3698], ["In", "1b", 0, 0.5, 0], ["In", "2n", 0.0441, 0.5, 0.3283], ["In", "2n", 0.3381, 0.5, 0.8534]], "relaxed_in": "r²SCAN", "starting_structure": "a calculated one from the Alexandria database"}, "values": {"plasma_frequency_eV": 2.91, "rms_fermi_velocity_1e5_m_per_s": 3.44, "resistivity_times_mean_free_path_1e-16_ohm_m2": 21.9, "lowest_plasma_frequency_eV": 2.2, "highest_plasma_frequency_eV": 3.7, "resistivity_times_mean_free_path_along_best_axis_1e-16_ohm_m2": 14.7, "resistivity_times_mean_free_path_along_worst_axis_1e-16_ohm_m2": 36.5, "spin_polarisation_of_current_percent": -17}, "ground_state": {"method": "r²SCAN", "program": "dft", "energy_above_hull_meV_per_atom": 35, "magnetic_order": "ferromagnetic", "kind_of_order_is_decided_in_this_method": false}, "notes_on_the_results": {"notes": ["The plasma frequency is 3.70 eV along b, 2.62 at 21° from a and 2.20 at 16° from [101], with a root mean square of 2.91.", "The resistivity times λ is 14.7 × 10⁻¹⁶ Ω m² along b, 24.2 at 22° from a and 36.5 at 14° from [101], with a harmonic mean of 21.9.", "The mean plasma frequency is 1.88 eV for the majority spin and 2.22 eV for the minority spin, which add in squares. In these sums the two spins have 0.24 and 0.31 states per eV and atom, with root-mean-square velocities of 3.35 and 3.51 × 10⁵ m/s. With one relaxation time, the current's spin polarisation is 17%, in favour of the minority spin.", "The remaining notes are on the crystal's structure and ground state.", "The magnetic order is undecided, since a rougher run with opposed spins, which are slight within the atomic spheres, ended near or below parallel spins and wasn't followed up. DFT often gives a metal weak moments that the real one lacks, so this one's may not be real."]}, "run_times": {"this_property": ["r²SCAN single point with band energies, 9 runs (11 atoms, 400 k-points, spin-polarised): from 25 s (bands at 96 k-points) to 77 s (bands at 633 k-points) on 16 vCPUs, summing to 8.7 min.", "BoltzTraP2, band interpolation and Boltzmann transport, 4 runs (11 atoms): from 3 s (14 bands, 96 irreducible k-points) to 16 s (15 bands, 1,900 irreducible k-points) on 4 vCPUs (AMD EPYC), summing to 28 s.", "Together these used 2.4 vCPU-hours."]}}